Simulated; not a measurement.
{"formula": "CoNi6Sb", "space_group": "P4/mmm", "property": "magnetic ground state among collinear orders", "method": {"name": "r²SCAN", "program": "dft", "known_error": "On metals of V to Ni other than oxides and halides in our tests, it told rightly whether a magnet has a net moment or is an antiferromagnet in 82 of 96, made strong magnets' net moments 14% too large on average, and gave moments to 13 of 22 that have no magnetic order. Its competing phases and elements may have used any of our builds. Put on one zero, their energies agreed within 0.13 meV per atom in nine of ten, but about one magnetic run in fifty ended in another state."}, "notes": ["The moments are spins alone, and a site's is that within a sphere whose radius is about 0.4 of its atom's shortest bond.", "A label such as Ni1 counts that element's sites, in the structure's order.", "The values with spin–orbit coupling rest on a further run, with no atom moved and the spins started along c. All the others leave it out.", "r²SCAN puts the magnetic metals Cr, Fe and Co too low in energy beside many of their compounds, so one that has been made can seem unstable, most of all where that element is among its competing phases.", "Plain r²SCAN's moments in the antiferromagnetic metals that we tested were about right where the measured ones are large, but 1 to 2 μB too high where those are about 2 μB or less. Plain r²SCAN also gives moments, small or large, to many metals that have no magnetic order."], "caution": "Some of these results are doubtful; see the notes after them.", "values": {"magnetic_order": "antiferromagnetic", "kind_of_order_is_decided_in_this_method": true, "net_moment_μB_per_formula_unit": 0.0, "site_moments_μB": {"Co": [2.11, -2.11], "Ni1": [0.86, -0.86], "Ni3": [0.54, -0.54]}, "with_spin_orbit": {"sizes_of_spin_moments_μB": {"Co": 2.1, "Ni": {"from": 0.0, "to": 0.84}}}, "without_it_on_the_same_k_points": {"sizes_of_spin_moments_μB": {"Co": 2.11, "Ni": {"from": 0.0, "to": 0.85}}}, "list_of_orders": [{"order": "the ground state's order (spins opposed in none of the Co–Ni1 pairs at 2.55 Å, none of the Co–Co pairs at 3.61 Å, all at 7.17 Å and none at 7.21 Å)", "energy_meV_per_magnetic_atom": -12.6}, {"order": "parallel spins", "energy_meV_per_magnetic_atom": 0}, {"order": "parallel spins with another filling of the orbitals", "energy_meV_per_magnetic_atom": 7.7}]}, "structure": {"cell": {"a": 3.601, "c": 7.176}, "sites": [["Co", "1a", 0, 0, 0], ["Ni", "1c", 0.5, 0.5, 0], ["Ni", "1d", 0.5, 0.5, 0.5], ["Ni", "4i", 0, 0.5, 0.2347], ["Sb", "1b", 0, 0, 0.5]], "relaxed_in": "r²SCAN", "starting_structure": "a calculated one from the Alexandria database"}, "ground_state": {"method": "r²SCAN", "program": "dft", "energy_above_hull_meV_per_atom": 54}, "notes_on_the_results": {"notes": ["By their coarse meshes of k-points, the list's energies can be several meV off.", "Spins are parallel out to 3.60 Å, and opposed in all of the Ni3–Ni3 pairs at 3.81 Å and in none at 4.22 Å. The spins form (001) layers 1.7 to 3.8 Å apart, three up and three down.", "This is the lowest state found from 11 collinear starts. The list's distances and energies, per magnetic atom, are from rougher runs with fewer k-points, on the structure relaxed from parallel spins. With the two compared states relaxed and with the full k-points, this state lies 5.3 meV per magnetic atom below parallel spins. The list leaves out further states, from +37 up. The atoms that count as magnetic here are all of the Co and 5/6 of the Ni."]}}